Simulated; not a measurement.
{"formula": "Sc3IrO", "space_group": "Cmcm", "property": "surface energy and work function", "of": {"face": "(0 0 1)", "termination": "half a plane of O, with Sc at 0.51 Å beneath it as cut"}, "method": {"name": "r²SCAN on a slab", "program": "dft", "known_error": "In our r²SCAN tests, work functions were 0.2 eV too low on average and up to 0.7 (37 faces of 16 crystals), and five elements' mean surface energies within 21% of measurement; compounds' are untested."}, "notes": ["The surface stress is rough: in our test on one face of a metal, it went from 0.8 to 1.9 N/m with the mesh and the thickness.", "The cut leaves half of one plane on each side, and a face that ends in a whole plane can have very different values.", "The cut breaks 36.8 Sc–Sc (3.24 to 3.31 Å), 15.8 Sc–O (2.21 to 2.31 Å) and 10.5 Sc–Ir (2.90 Å) bonds per nm², for the two new faces together.", "The slab is bare and stoichiometric. A learned potential (PET-OMat) chose its cut and starting positions, from which r²SCAN relaxed it. A reconstruction may have been missed, and no other thickness was tried.", "The values leave out spin–orbit coupling."], "caution": "The crystal's structure or ground state is in some doubt; see the notes after the results.", "structure": {"cell": {"a": 3.294, "b": 11.535, "c": 8.476}, "sites": [["Sc", "4c", 0, 0.0531, 0.25], ["Sc", "8f", 0, 0.3665, 0.0598], ["Ir", "4c", 0, 0.74, 0.25], ["O", "4a", 0, 0, 0]], "relaxed_in": "r²SCAN", "starting_structure": "a calculated one from the Alexandria database", "slab": {"atoms": 40, "thickness_A": 17.0, "surface_cell": {"a": 6.0, "b": 6.59, "gamma": 105.9}}}, "values": {"surface_energy_J_per_m2": 1.46, "work_function_eV": 3.2, "tensile_surface_stress_averaged_over_directions_N_per_m": 0.2, "outer_atoms_move_out_from_slab_middle_A": {"O": -0.1}}, "ground_state": {"method": "r²SCAN", "program": "dft", "energy_above_hull_meV_per_atom": 40, "magnetic_order": "none"}, "notes_on_the_results": {"notes": ["Another cut of this face gives 1.66 J/m², as the mean of its two sides.", "The remaining notes are on the crystal's structure and ground state.", "Another structure of this formula, one built by analogy with a form of Sc₃AuO, in space group R-3c, lies 21 meV per atom below the crystal."]}, "run_times": {"this_property": ["The learned potential PET-OMat, first guess at the structure, which DFT may not use (10 atoms): 6 s on 4 vCPUs (AMD EPYC).", "The learned potential PET-OMat, screening and relaxations of candidate slabs, 4 runs (at most 112 atoms): from 32 s (1 face) to 4.3 min (13 faces) on 16 vCPUs, summing to 7.1 min.", "r²SCAN relaxation in a fixed cell (50 atoms, 25 k-points, cell with vacuum, 6 steps): 56 s on 16 vCPUs (AMD EPYC).", "r²SCAN single point, 2 runs: 15 s (10 atoms, 1,456 k-points) and 49 s (50 atoms, 56 k-points, cell with vacuum) on 16 vCPUs (AMD EPYC).", "r²SCAN single point (20 atoms, 720 k-points): 81 s on 4 vCPUs (AMD EPYC 9R45).", "r²SCAN relaxation in a fixed cell, 3 runs (cell with vacuum, 6 steps): from 49 s (20 atoms, 121 k-points) to 1.8 min (70 atoms, 20 k-points) on 16 vCPUs, summing to 3.8 min.", "r²SCAN single point, 5 runs: from 44 s (10 atoms, 1,360 k-points) to 88 s (70 atoms, 35 k-points, cell with vacuum) on 16 vCPUs, summing to 6.1 min.", "Together these used 5.2 vCPU-hours.", "These runs were for 4 cuts of its faces together."]}}